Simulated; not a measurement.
{"material": "amorphous Si₇₇B₁₂Zr₁₁ oxide", "nominal_atomic_percent": {"B": 4.08, "O": 65.99, "Si": 26.19, "Zr": 3.74}, "how_its_cells_were_made": "The learned potential PET-MAD-S 1.6 cooled 6 melts of about 100 atoms (starting temperature 4100 to 4500 K) at 110 to 120 K/ps, with its pressure corrected to DFT's, to 45% of their starting temperature, and then to 300 K in a few ps. VASP, in r²SCAN+rVV10 without spin, then relaxed each glass's atoms and volume at 0 K. Springs kept the hot anions from pairing. So fast a quench leaves more disorder than a real glass has, and the composition may really crystallise or unmix.", "cell": "Number 2 of 6. One cell's values scatter about the glass's.", "atoms_in_the_cell": {"B": 4, "O": 66, "Si": 26, "Zr": 4}, "structure": {"method": "A learned potential's quench, last relaxed in r²SCAN+rVV10 by our DFT code.", "cubic_cell_side_angstrom": 11.145, "positions_angstrom": {"B": [[7.67, 4.09, 8.01], [4.8, 6.73, 0.19], [7.92, 2.24, 9.69], [5.93, 4.6, 0.73]], "O": [[6.14, 9.45, 5.78], [1.5, 2.31, 9.27], [3.43, 1.9, 4.89], [0.67, 5.57, 3.97], [2.51, 8.09, 3.18], [5.13, 9.09, 8.07], [1.92, 10.81, 4.89], [6.87, 10.6, 2.2], [5.73, 5.76, 0.0], [11.12, 5.38, 6.61], [2.77, 4.05, 3.6], [2.39, 6.0, 5.85], [1.25, 6.63, 10.43], [9.39, 0.02, 2.15], [7.63, 1.87, 2.96], [0.41, 10.16, 0.95], [7.27, 8.2, 3.4], [8.78, 0.55, 7.03], [4.58, 4.24, 5.61], [4.63, 7.67, 10.37], [9.36, 3.61, 0.73], [0.02, 2.82, 7.1], [9.41, 8.76, 0.92], [11.14, 0.46, 8.23], [9.23, 5.18, 2.77], [6.55, 4.58, 7.41], [7.0, 1.54, 10.43], [2.18, 0.16, 10.63], [6.07, 6.53, 5.69], [6.83, 8.37, 0.81], [2.16, 1.25, 7.01], [1.25, 9.12, 9.79], [2.71, 2.46, 0.45], [10.51, 7.69, 8.8], [4.15, 10.9, 6.25], [3.1, 4.67, 10.4], [2.82, 9.12, 0.8], [0.17, 1.76, 0.37], [7.51, 3.47, 9.22], [5.04, 3.6, 0.69], [0.41, 3.51, 2.34], [7.04, 4.45, 1.47], [5.24, 10.82, 10.33], [8.92, 4.23, 7.49], [4.11, 6.84, 1.37], [6.52, 1.95, 5.36], [0.49, 7.74, 5.54], [8.01, 8.08, 9.81], [0.49, 4.25, 10.93], [8.81, 6.29, 5.07], [8.66, 6.26, 0.46], [4.51, 2.27, 9.67], [3.57, 8.3, 6.17], [1.99, 7.33, 8.05], [4.35, 6.06, 7.52], [7.34, 4.2, 4.28], [9.79, 3.8, 5.04], [9.12, 1.66, 9.38], [8.06, 10.91, 4.52], [5.21, 3.03, 3.38], [6.14, 0.72, 8.09], [9.25, 10.09, 9.05], [4.86, 9.04, 2.47], [10.74, 9.2, 3.21], [1.88, 5.49, 1.57], [8.4, 8.35, 7.19]], "Si": [[8.3, 7.8, 0.29], [5.66, 1.09, 9.59], [9.13, 8.54, 8.59], [3.98, 3.33, 4.4], [0.95, 7.65, 9.23], [8.02, 0.29, 3.0], [1.6, 1.64, 10.74], [4.7, 9.4, 6.55], [1.45, 4.64, 2.89], [9.54, 0.42, 8.42], [2.89, 0.65, 5.72], [10.94, 3.26, 0.86], [6.46, 9.05, 2.33], [8.58, 4.88, 1.34], [3.54, 8.25, 1.96], [1.73, 5.26, 11.11], [3.86, 3.26, 10.8], [0.92, 1.74, 7.88], [10.24, 9.84, 1.82], [5.41, 5.3, 6.52], [10.24, 4.03, 6.59], [8.81, 4.88, 4.3], [0.82, 6.16, 5.48], [3.1, 6.92, 6.96], [6.7, 2.76, 3.96], [1.67, 9.88, 11.14]], "Zr": [[7.53, 7.77, 5.37], [1.21, 9.05, 4.29], [7.01, 0.29, 6.22], [5.86, 9.05, 9.84]]}}, "density": {"method": "The volume that VASP's r²SCAN+rVV10 gave after the learned potential's quench.", "known_error": "It was 4% from the measured density (root mean square) in 45 oxide glasses and dense films.", "g_per_cm3": 2.63}, "thermal_conductivity": {"method": "Calculated by the harmonic theory of Allen and Feldman, in r²SCAN+rVV10 without spin, by our plane-wave PAW DFT code. That relaxed the cell's atoms again at its volume, to 0.003 eV/Å, and found its force constants by perturbation theory, at 500 eV and Γ. They were interpolated to 4×4×4 wavevectors, with the long-ranged forces of the Born charges. A mode's diffusivity sums its couplings to the others by the heat flux, and we gave that sum's delta function a Gaussian's standard deviation of 1.5 meV, which is four spacings of the lower half of the modes. The modes have Bose–Einstein statistics, and the structure is frozen at every temperature. Anharmonicity, the long free paths of sound waves, any electrons' heat and a film's interfaces are left out.", "known_error": "It usually reads low, and it failed its check on films. For about 55 bulk oxide glasses at room temperature, it gave a median 0.8 of the measured value, and 0.65 to 1.1 for eight in ten. About a quarter of those were measured as diffusivities, which we multiplied by our own heat capacities. For 19 oxide and nitride films the median was 0.8 too, but that range was 0.5 to 1.6, and it predicted the changes between one laboratory's films no better than assuming none. In–Zn and In–Ga–Zn oxides read 0.45 to 0.75, and no oxide of Hf or Zr could be checked. Other temperatures are nearly unchecked, and the cold values can be much lower still, as Si₃N₄'s was at 100 K.", "cautions": ["Some of these results are doubtful; see the notes after them."], "at_300_k_w_per_m_k": 0.857, "along_x_y_and_z_at_300_k_w_per_m_k": [0.972, 0.885, 0.715], "by_temperature_w_per_m_k": {"100 K": 0.455, "150 K": 0.613, "200 K": 0.721, "250 K": 0.799, "300 K": 0.857, "400 K": 0.939, "500 K": 0.991, "600 K": 1.02}, "notes_on_the_results": {"cautions": ["In this cell, some interpolated modes away from Γ are imaginary, and are left out."]}}, "dielectric_response": {"method": "Perturbation theory in r²SCAN+rVV10 by our DFT code, on a shifted 2×2×2 mesh, with the ions' part from the harmonic modes at Γ. One soft mode can dominate that part in a cell.", "known_error": "These weren't themselves checked against measurements. In 356 oxide cells both constants were a median 2% above those of a method in VASP, whose static constant erred by about 25% against measured oxides. That one was 1.6 to 1.8 times too high for five of nine films with much La or Zr, and only 0.4 to 0.6 of the four highest measured constants, those of Nb₂O₅, SrTa₂O₆, LaLuO₃ and a bismuth borate.", "electronic_dielectric_constant": 2.44, "static_dielectric_constant": 5.02, "mean_born_charges_e": {"B": 2.35, "O": -1.73, "Si": 3.38, "Zr": 4.22}}, "run_times": ["r²SCAN+rVV10 relaxation, perturbation theory with a field and Allen–Feldman sums in our DFT code (100 atoms): 455 s on 16 vCPUs (AMD EPYC)."]}